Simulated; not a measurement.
{"formula": "MnSb2O6", "space_group": "P-31m", "property": "relaxed structure and formation energy", "method": {"name": "r²SCAN+U (U = 1.7 eV on Mn)", "program": "dft", "known_error": "On oxides and halides with a U in our tests, it missed measured formation enthalpies by 0.03 eV per atom and volumes by 1% on average. Its competing phases and elements may have used any of our builds. Put on one zero, their energies agreed within 0.13 meV per atom in nine of ten, but about one magnetic run in fifty ended in another state."}, "notes": ["A learned potential took the relaxation's first steps, and DFT finished it. No distortion of lower symmetry was looked for, except any that an order of spins or orbitals brings, so the crystal may be unstable against one.", "The values with spin–orbit coupling rest on a further run, with no atom moved and the spins started along c. All the others leave it out.", "The hull is built from a list of measured and predicted phases of these elements, in the same method. Most of those were relaxed by a learned potential and then loosely by DFT, which in a few left the potential's cell as it was.", "The energies of the metals with a U, and of O₂, F₂ and Cl₂, each have a shift that is fitted to measured formation enthalpies.", "The formation energy is relative to Mn's fitted energy, rhombohedral Sb and O₂'s fitted energy.", "A real form can lie above another if it is made at high pressure or temperature. DFT can also misrank two forms, as r²SCAN puts rutile above anatase, and hcp Co above bcc.", "Its gap is called direct or indirect in the zone of the magnetic cell, which is twice as large as the crystal's primitive cell and folds its bands.", "In our tests on oxides of divalent Mn or Ni, the gap in r²SCAN with a U was mostly too narrow, by up to 1.8 eV.", "r²SCAN+U can choose the wrong magnetic order, or give one to a crystal that really has none."], "caution": "Some of these results are doubtful; see the notes after them.", "values": {"formation_energy_eV_per_atom": -1.764, "energy_above_hull_meV_per_atom": 27, "band_gap_eV": 2.06, "gap_is_direct": true, "least_direct_gap_eV": 2.06, "density_g_per_cm3": 5.96, "volume_Å3_per_atom": 12.21, "magnetic_order": "antiferromagnetic", "kind_of_order_is_decided_in_this_method": true, "net_moment_μB_per_formula_unit": 0.0, "formation_energy_with_spin_orbit_eV_per_atom": -1.755, "band_gap_with_spin_orbit_eV": 2.07, "dimensions_of_bonding": 3, "is_polar": false, "nearest_neighbours_Å": {"Sb–O": 1.99, "Mn–O": 2.25}, "neighbours": {"Mn": "6 O at 2.25 Å [MnO₆ octahedron]", "Sb": "6 O at 1.99 Å [SbO₆ octahedron, angles 82 to 94°]", "O": "2 Sb at 1.99 Å (98° apart) and 1 Mn at 2.25 Å"}, "shortest_distances_of_other_pairs_Å": {"Sb–Sb": 3.01, "Mn–Sb": 3.81}, "lowest_mixture_of_other_formulas": [{"formula": "MnSbO4", "space_group": "Cmmm", "share_of_atoms": 0.667, "formation_energy_eV_per_atom": -1.83, "structure_is_by_analogy": true}, {"formula": "SbO2", "space_group": "C2/c", "share_of_atoms": 0.333, "formation_energy_eV_per_atom": -1.597, "structure_is_from": "the Materials Project"}], "energy_above_that_mixture_meV_per_atom": -12}, "measured": ["Measured at 298 K: a = 5.206 Å and c = 4.663 Å (Nalbandyan et al., Inorganic Chemistry, 2015; COD 4342220). The relaxed volume is 0.4% larger. In the measured cell, the relaxed fractional coordinates put every atom within 0.02 Å of its measured place.", "The measured magnetic order is antiferromagnetic, by magnetic susceptibility and specific heat, on a powder, at low temperature (Nalbandyan et al., Inorganic Chemistry, 2015).", "The measured Néel temperature is 8.5 ± 0.5 K, by magnetic susceptibility and specific heat, on a powder (Nalbandyan et al., Inorganic Chemistry, 2015).", "A real order can be non-collinear, or repeat over a longer distance than any of the few arrangements that are calculated.", "Measured on Mn(SbO3)2 (P321): band gap 1.78 eV (nanostructure, photoacoustic spectroscopy).", "Measured: saturation moment per atom 0.5444 μB (powder, in a saturating field, 2.4 K, pulsed-field magnetisation up to 25 T).", "Measured: volume 12.16 Å³/atom (298 K, diffraction)."], "structure": {"cell": {"a": 5.219, "c": 4.66}, "sites": [["Mn", "1a", 0, 0, 0], ["Sb", "2d", "1/3", "2/3", 0.5], ["O", "6k", 0.3576, 0, 0.2698]], "relaxed_in": "r²SCAN+U (U = 1.7 eV on Mn)", "before_relaxation": {"source": "a measured one from the Crystallography Open Database", "space_group": "P-31m", "cell": {"a": 5.206, "c": 4.663}, "sites": [["Mn", "1a", 0, 0, 0], ["Sb", "2d", "1/3", "2/3", 0.5], ["O", "6k", 0.3565, 0, 0.2677]]}}, "notes_on_the_results": {"notes": ["Through its 6 O, Mn shares corners with 12 Sb. Through its 6 O, Sb shares edges with 3 Sb, and corners with 6 Mn.", "The crystal lies 27 meV per atom above another structure of this formula, a measured one (COD 1530956) in space group P321. That structure has a formation energy of −1.791 eV per atom and 11.9 Å³ per atom, and is listed with 27 atoms in its primitive cell. On its own mesh of k-points, that structure's gap is 1.1 eV in r²SCAN+U (a full calculation may find another magnetic order, and a gap that differs by about 1 eV).", "The relaxed crystal is itself among the listed phases, and the Materials Project or the COD lists a sample in its space group.", "In rougher runs, whose k-points may differ, another magnetic order lies only 2.1 meV per Mn above the one that is given, and has a gap in r²SCAN+U that is about 0.3 eV narrower.", "Occupations of the d shells' natural orbitals, out of 1 for each spin, with U = 1.7 eV on Mn: Mn, majority 1.00 × 3, 0.99 × 2 and minority 0.07 × 2, 0.02, 0.01 × 2."]}, "run_times": {"relaxation_and_ground_state": ["r²SCAN+U single point, 9 runs (spin-polarised): from 7 s (9 atoms, 96 k-points, light settings) to 15 s (18 atoms, 196 k-points) on 4 vCPUs, summing to 94 s.", "r²SCAN+U single point (36 atoms, 48 k-points, spin-polarised, light settings): 12 s on 16 vCPUs (AMD EPYC).", "r²SCAN+U relaxation (9 atoms, 96 k-points, spin-polarised, 6 steps): 4 s on one H100 GPU.", "r²SCAN+U single point with band energies, 3 runs (18 atoms, spin-polarised): from 16 s (196 k-points, bands at 3 k-points) to 33 s (196 k-points, bands at 51 k-points) on 4 vCPUs, summing to 66 s.", "r²SCAN+U+SOC single point with band energies (18 atoms, 48 k-points, bands at 9 k-points): 4.7 min on 4 vCPUs (Intel Xeon Platinum 8488C).", "Together these used 33 vCPU-minutes and 4 s of an H100."]}}